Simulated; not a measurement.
{"material": "Al0.75Sc0.25N with Ca on 8.33% of the cation sites and Hf on 8.33% of the cation sites, stress-free", "series": ["Wurtzites with 4 Ca on cation sites and 4 Hf on cation sites, in a cell of 48 formula units, stress-free: the host changes", "Al0.75Sc0.25N with 4 X on cation sites and 4 Hf on cation sites, in a cell of 48 formula units, stress-free: the element X changes", "Al0.75Sc0.25N with 4 Ca on cation sites and 4 X on cation sites, in a cell of 48 formula units, stress-free: the element X changes", "Al0.75Sc0.25N with n Ca on cation sites and n Hf on cation sites, in a cell of 48 formula units, stress-free: the number n changes"], "method": "Plane-wave PAW DFT in our DFT code, with static nuclei, in a neutral periodic cell of 48 formula units, Al28Sc12Hf4Ca4N48. Structures were searched with the learned potential PET-MAD, which also proposed the steps, and relaxed on r²SCAN+rVV10's forces at the k-point (¼, ¼, ¼). Values in r²SCAN, PBEsol and LDA are each relaxed again in that functional, on its own lattice, and HSE06's are single points on the r²SCAN+rVV10 structures. Energies, gaps and charges are taken on four k-points that include Γ, after a search for lower electronic states, which also tries spin in the main method, and in the others if the gap is narrow. A gap is between the last filled and the first empty level there, a defect's included. The smooth cutoff is centred at 570 eV, or 510 eV in HSE06. The cell's size and c/a are free, and it keeps its hexagonal or cubic shape. The cations are in one fixed quasi-random arrangement. Coordinations are Hoppe's effective ones, with their weighted bond lengths. The layered structure is the wurtzite's own cell, relaxed with each column's mean buckling held at zero, so it needn't be a minimum. Rock salt and zinc blende have a quasi-random arrangement of their own. Two cells' levels are lined up by the mean electrostatic potential at their N atoms. There is no vibrational, surface or interface energy.", "known_errors": ["The checks against measurements give mean differences, for r²SCAN+rVV10 unless another method is named. Our marks were set beforehand. A value's is in brackets, and changes between compositions or stresses have to be within 50% of their size, with 80% going the right way.", "The lattice constant a, against AlScN and GaScN films: 0.8% off on 13 values (mark 1%); the changes are 31% off; 9 of 9 go the right way. This met our marks.", "The ratio c/a, against AlScN, AlBN, GaScN and ZnMgO films: 0.9% off on 20 values (mark 1.5%); the changes are 33% off; 12 of 12 go the right way. This met our marks.", "The HSE06 gap, against AlScN, AlBN, AlYN and ZnMgO films: 12% off on 13 values (mark 10%); the changes are 39% off; 7 of 8 go the right way. This missed our marks.", "The dopant's share past which rock salt is lower than wurtzite, against where it first appears in films: 33% off on 4 values (mark 25%). This missed our marks. It's 49% against 35 to 40% in AlScN, 37% against 58% in ZnMgO, and 19% against 30% in AlCrN.", "Other dopants weren't checked, nor the effects of vacancies or strain.", "VASP's r²SCAN+rVV10 differs by 1% on 7 energies (of 339 meV per formula unit on average).", "In undoped crystals, on 33 energies (of 350 meV per formula unit on average), the differences from the RPA are 3% for r²SCAN+rVV10, 5% for r²SCAN, 9% for PBEsol, 6% for LDA and 4% for HSE06.", "A doped cell's stress-free phases are searched twice, the second time harder. So a lower form may remain.", "Another quasi-random arrangement of the dopants changed 36 energies between phases by 5% on average, and 27 meV per formula unit at most."], "energy_over_the_wurtzite_phase_meV_per_formula_unit": {"layered hexagonal (held flat)": {"r²SCAN+rVV10": 78.0, "r²SCAN": 88.3, "PBEsol": 43.9, "LDA": 35.0, "HSE06": 76.7, "methods_agree_on_the_sign": "yes"}, "rock salt": {"r²SCAN+rVV10": 98.3, "r²SCAN": 144.0, "PBEsol": 30.2, "LDA": 6.8, "HSE06": 114.2, "methods_agree_on_the_sign": "yes"}, "zinc blende": {"r²SCAN+rVV10": 127.8, "r²SCAN": 125.9, "PBEsol": 118.2, "LDA": 123.1, "HSE06": 130.8, "methods_agree_on_the_sign": "yes"}}, "lowest_of_these": {"r²SCAN+rVV10": "wurtzite", "r²SCAN": "wurtzite", "PBEsol": "wurtzite", "LDA": "wurtzite", "HSE06": "wurtzite"}, "changes": {"from": "AlN with Sc on 25% of the cation sites, stress-free", "the layered hexagonal (held flat) phase's energy over the wurtzite phase's, in meV per formula unit": {"r²SCAN+rVV10": -33.6, "r²SCAN": -34.0, "PBEsol": -30.9, "LDA": -31.4, "HSE06": -33.0, "methods_agree_on_the_sign": "yes"}, "the rock salt phase's energy over the wurtzite phase's, in meV per formula unit": {"r²SCAN+rVV10": -59.4, "r²SCAN": -58.4, "PBEsol": -44.3, "LDA": -46.6, "HSE06": -46.1, "methods_agree_on_the_sign": "yes"}, "the zinc blende phase's energy over the wurtzite phase's, in meV per formula unit": {"r²SCAN+rVV10": 28.0, "r²SCAN": 27.0, "PBEsol": 24.8, "LDA": 26.6, "HSE06": 27.1, "methods_agree_on_the_sign": "yes"}, "the wurtzite phase's gap, in eV": {"r²SCAN+rVV10": -1.45, "r²SCAN": -1.47, "PBEsol": -1.3, "LDA": -1.31, "HSE06": -1.51, "methods_agree_on_the_sign": "yes"}, "the wurtzite phase's last filled and first empty levels, in eV": {"HSE06": [0.92, -0.59]}}, "phases": {"wurtzite": {"search": "PET-MAD relaxed 51 starts, of which 51 kept this phase, and r²SCAN+rVV10 refined 2.", "r²SCAN+rVV10": {"a_A": 3.332, "c_A": 5.02, "c_over_a": 1.506, "mean_u": 0.4001, "least_and_most_buckling_of_a_column_A": [0.24, 0.67], "volume_per_cation_site_A3": 24.14, "by_element": {"Al": {"coordination": 3.9, "bond_A": 1.91, "bader_charge_e": 2.49}, "Hf": {"coordination": 4.0, "bond_A": 2.05, "bader_charge_e": 2.32}, "Sc": {"coordination": 4.0, "bond_A": 2.094, "bader_charge_e": 1.89}, "Ca": {"coordination": 4.0, "bond_A": 2.273, "bader_charge_e": 1.43}, "N": {"coordination": 3.6, "bond_A": 1.96, "bader_charge_e": -2.24}}}, "r²SCAN": {"a_A": 3.335, "c_A": 5.041}, "PBEsol": {"a_A": 3.34, "c_A": 4.99}, "LDA": {"a_A": 3.318, "c_A": 4.926}, "gap_eV": {"r²SCAN+rVV10": 2.48, "r²SCAN": 2.5, "PBEsol": 2.13, "LDA": 2.09, "HSE06": 3.3}}, "layered hexagonal (held flat)": {"r²SCAN+rVV10": {"a_A": 3.49, "c_A": 4.367, "c_over_a": 1.251, "mean_u": 0.5, "least_and_most_buckling_of_a_column_A": [0.0, 0.0], "volume_per_cation_site_A3": 23.03, "by_element": {"Al": {"coordination": 4.4, "bond_A": 1.981, "bader_charge_e": 2.5}, "Hf": {"coordination": 4.8, "bond_A": 2.095, "bader_charge_e": 2.35}, "Sc": {"coordination": 4.8, "bond_A": 2.124, "bader_charge_e": 1.89}, "Ca": {"coordination": 4.9, "bond_A": 2.269, "bader_charge_e": 1.4}, "N": {"coordination": 4.3, "bond_A": 2.034, "bader_charge_e": -2.24}}}, "r²SCAN": {"a_A": 3.495, "c_A": 4.374}, "PBEsol": {"a_A": 3.494, "c_A": 4.353}, "LDA": {"a_A": 3.466, "c_A": 4.312}, "gap_eV": {"r²SCAN+rVV10": 1.76, "r²SCAN": 1.79, "PBEsol": 1.35, "LDA": 1.28, "HSE06": 2.55}, "last_filled_and_first_empty_levels'_shifts_from_the_wurtzite_phase_eV": {"HSE06": [0.48, -0.27]}}, "rock salt": {"search": "PET-MAD relaxed 51 starts, of which 51 kept this phase, and r²SCAN+rVV10 refined 3.", "r²SCAN+rVV10": {"a_A": 4.299, "volume_per_cation_site_A3": 19.86, "by_element": {"Al": {"coordination": 5.5, "bond_A": 2.07, "bader_charge_e": 2.51}, "Sc": {"coordination": 5.8, "bond_A": 2.19, "bader_charge_e": 1.89}, "Ca": {"coordination": 5.8, "bond_A": 2.297, "bader_charge_e": 1.38}, "Hf": {"coordination": 5.9, "bond_A": 2.171, "bader_charge_e": 2.4}, "N": {"coordination": 5.5, "bond_A": 2.116, "bader_charge_e": -2.25}}}, "r²SCAN": {"a_A": 4.307}, "PBEsol": {"a_A": 4.293}, "LDA": {"a_A": 4.257}, "gap_eV": {"r²SCAN+rVV10": 1.0, "r²SCAN": 1.05, "PBEsol": 0.56, "LDA": 0.45, "HSE06": 1.78}, "last_filled_and_first_empty_levels'_shifts_from_the_wurtzite_phase_eV": {"HSE06": [0.74, -0.78]}}, "zinc blende": {"search": "PET-MAD relaxed 51 starts, of which 51 kept this phase, and r²SCAN+rVV10 refined 2.", "r²SCAN+rVV10": {"a_A": 4.606, "volume_per_cation_site_A3": 24.44, "by_element": {"Al": {"coordination": 4.0, "bond_A": 1.92, "bader_charge_e": 2.48}, "Sc": {"coordination": 3.9, "bond_A": 2.07, "bader_charge_e": 1.85}, "Ca": {"coordination": 4.0, "bond_A": 2.277, "bader_charge_e": 1.42}, "Hf": {"coordination": 3.9, "bond_A": 2.045, "bader_charge_e": 2.28}, "N": {"coordination": 3.7, "bond_A": 1.969, "bader_charge_e": -2.22}}}, "r²SCAN": {"a_A": 4.614}, "PBEsol": {"a_A": 4.606}, "LDA": {"a_A": 4.568}, "gap_eV": {"r²SCAN+rVV10": 2.36, "r²SCAN": 2.39, "PBEsol": 1.93, "LDA": 1.93, "HSE06": 3.05}, "last_filled_and_first_empty_levels'_shifts_from_the_wurtzite_phase_eV": {"HSE06": [-0.13, -0.38]}}}, "r²SCAN+rVV10_structure_of_the_wurtzite_phase": {"cell_A": [[9.997, 0.0, 0.0], [0.0, 11.544, 0.0], [0.0, 0.0, 10.04]], "fractional_positions": {"Al": "0.0035 0.0026 0.0039; 0.1632 0.2452 0.0129; 0.9948 0.1587 0.2475; 0.1631 0.4086 0.2461; 0.9956 0.9996 0.5006; 0.9959 0.1559 0.7570; 0.0000 0.4906 0.0065; 0.1588 0.9238 0.2583; 0.0050 0.5057 0.5038; 0.1614 0.7529 0.5119; 0.9956 0.6735 0.7599; 0.1600 0.9216 0.7484; 0.3407 0.1692 0.2583; 0.5017 0.4083 0.2651; 0.5147 0.2515 0.5004; 0.3347 0.4968 0.0165; 0.4975 0.7548 0.0023; 0.5040 0.9207 0.2516; 0.4960 0.7522 0.5035; 0.4969 0.9194 0.7598; 0.8448 0.2430 0.0017; 0.6683 0.1677 0.2495; 0.8326 0.2432 0.5015; 0.6749 0.1587 0.7600; 0.8314 0.7591 0.0077; 0.8329 0.9293 0.2479; 0.6644 0.4979 0.4980; 0.8433 0.9200 0.7626", "Hf": "0.1612 0.2461 0.4852; 0.1651 0.4147 0.7594; 0.8406 0.4063 0.7319; 0.6717 0.6805 0.7435", "Sc": "0.1629 0.7558 0.9833; 0.3219 0.9992 0.0115; 0.4977 0.2505 0.9994; 0.3341 0.9891 0.4813; 0.3337 0.1584 0.7405; 0.4965 0.4099 0.7366; 0.3313 0.6814 0.2448; 0.3277 0.5065 0.4775; 0.3331 0.6714 0.7428; 0.6699 0.9968 0.9866; 0.8336 0.4023 0.2633; 0.6579 0.6708 0.2531", "Ca": "0.0050 0.6669 0.2352; 0.6665 0.0084 0.5038; 0.6713 0.4989 0.9945; 0.8426 0.7555 0.4823", "N": "0.0051 0.0046 0.1912; 0.1679 0.2426 0.2098; 0.9887 0.1624 0.4384; 0.1492 0.4142 0.4403; 0.9994 0.0024 0.6929; 0.1468 0.2456 0.6913; 0.0051 0.1645 0.9472; 0.1700 0.4140 0.9637; 0.0047 0.4737 0.1894; 0.1809 0.7804 0.1811; 0.0313 0.6535 0.4586; 0.1486 0.9112 0.4486; 0.0061 0.5126 0.6983; 0.1532 0.7585 0.7128; 0.9824 0.6537 0.9548; 0.1530 0.9292 0.9333; 0.3313 0.0076 0.2268; 0.4988 0.2498 0.2079; 0.3484 0.1762 0.4534; 0.5070 0.4112 0.4617; 0.3316 0.9861 0.6971; 0.5194 0.2335 0.6924; 0.3175 0.1710 0.9479; 0.4736 0.4154 0.9384; 0.3326 0.4869 0.2152; 0.4979 0.7668 0.1875; 0.3290 0.6850 0.4660; 0.4969 0.8981 0.4340; 0.3230 0.4975 0.6859; 0.5018 0.7673 0.6931; 0.3439 0.6561 0.9583; 0.4858 0.9096 0.9456; 0.6609 0.0080 0.2017; 0.8365 0.2325 0.1889; 0.6732 0.1966 0.4320; 0.8400 0.4161 0.4822; 0.6697 0.9949 0.7405; 0.8361 0.2274 0.6903; 0.6824 0.1772 0.9444; 0.8642 0.3963 0.9332; 0.6586 0.4894 0.2229; 0.8175 0.7716 0.1957; 0.6416 0.6548 0.4658; 0.8506 0.9374 0.4277; 0.6719 0.5021 0.7035; 0.8465 0.7623 0.7133; 0.6653 0.6948 0.9466; 0.8546 0.9156 0.9504"}}, "run_times": ["one phase's search with PET-MAD, and its r²SCAN+rVV10 relaxations in our DFT code, 6 runs (96 atoms): 119 to 430 s each on 8 vCPUs (AMD EPYC, AMD EPYC 9755, Intel Xeon).", "one route's r²SCAN+rVV10 relaxations and elastic bands in our DFT code, with starts and steps from PET-MAD (96 atoms): 681 s on 8 vCPUs (AMD EPYC 9755).", "r²SCAN+rVV10 single points in our DFT code, with a search for lower electronic states and Bader charges (96 atoms): 1,127 s on 8 vCPUs (AMD EPYC 9755).", "the phases, bands and saddle relaxed again in r²SCAN, in our DFT code, with steps from PET-MAD (96 atoms): 666 s on 8 vCPUs (AMD EPYC 9755).", "r²SCAN single points in our DFT code, with a search for lower electronic states (96 atoms): 524 s on 8 vCPUs (AMD EPYC 9755).", "the phases, bands and saddle relaxed again in PBEsol, in our DFT code, with steps from PET-MAD (96 atoms): 605 s on 8 vCPUs (AMD EPYC 9755).", "PBEsol single points in our DFT code, with a search for lower electronic states (96 atoms): 177 s on 8 vCPUs (AMD EPYC 9755).", "the phases, bands and saddle relaxed again in LDA, in our DFT code, with steps from PET-MAD (96 atoms): 955 s on 8 vCPUs (AMD EPYC 9755).", "LDA single points in our DFT code, with a search for lower electronic states (96 atoms): 189 s on 8 vCPUs (AMD EPYC 9755).", "HSE06 single points in our DFT code, with a search for lower electronic states (96 atoms): 60 s on one H100."]}